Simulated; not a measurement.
{"formula": "Li3(N2H4)(BH4)3", "space_group": "P2_1", "property": "effective masses", "method": {"name": "r²SCAN without spin–orbit coupling or phonons, as the bare bands' conductivity masses, averaged over each edge's carriers at 300 K", "program": "The DFT code and BoltzTraP2 26.3.1", "known_error": "We have no test on bands as narrow as its holes', whose masses depend strongly on the functional, and whose real carriers often hop as small polarons, while in our tests the electrons' masses of 12 semiconductors were 8% off HSE06's."}, "notes": ["A carrier's mass is the harmonic mean over directions.", "The distance to the next band is the least at one k-point, among the states within 0.1 eV of the edge.", "A density-of-states mass gives the effective density of states at 300 K, and can lie under the conductivity mass where a band isn't parabolic.", "Coordinates of k are in the reciprocal axes of the conventional cell.", "The remaining notes are on the crystal's structure and ground state.", "The gap in r²SCAN is typically 20 to 30% too narrow, by our tests."], "caution": "The crystal's structure or ground state is in some doubt; see the notes after the results.", "values": {"electron_mass_mₑ": 1.0, "electron_masses_by_direction_mₑ": {"at 17° from the normal to the ab plane": 0.85, "along b": 1.1, "at 17° from a": 1.2}, "electron_density_of_states_mass_mₑ": 0.98, "effective_density_of_conduction_states_at_300_K_per_cm3": 2.4e+19, "conduction_bottom_at": "Γ", "distance_to_the_next_conduction_band_eV": 0.25, "hole_mass_mₑ": 5.8, "hole_masses_by_direction_mₑ": {"along b": 4.1, "at 21° from the normal to the ab plane": 7.1, "at 21° from a": 7.9}, "hole_density_of_states_mass_mₑ": 4.4, "effective_density_of_valence_states_at_300_K_per_cm3": 2.3e+20, "valence_top_at": "zone-boundary point k = (0.5, 0, 0)", "distance_to_the_next_valence_band_eV": 0.04}, "structure": {"cell": {"a": 7.466, "b": 6.889, "c": 7.644, "beta": 92.42}, "sites": [["Li", "2a", 0.0859, 0, 0.3126], ["Li", "2a", 0.2965, 0.4988, 0.2072], ["Li", "2a", 0.3015, 0.2614, 0.7359], ["B", "2a", 0.1191, 0.3188, 0.4322], ["B", "2a", 0.1425, 0.471, 0.9206], ["B", "2a", 0.3855, 0.8592, 0.2595], ["N", "2a", 0.3001, 0.9724, 0.8049], ["N", "2a", 0.4538, 0.8698, 0.7402], ["H", "2a", 0.0085, 0.9045, 0.0859], ["H", "2a", 0.0299, 0.829, 0.5098], ["H", "2a", 0.1004, 0.2897, 0.2745], ["H", "2a", 0.148, 0.6114, 0.0161], ["H", "2a", 0.1881, 0.5246, 0.7761], ["H", "2a", 0.1863, 0.8953, 0.7751], ["H", "2a", 0.2044, 0.4662, 0.4595], ["H", "2a", 0.1994, 0.1799, 0.4984], ["H", "2a", 0.2434, 0.343, 0.9755], ["H", "2a", 0.2704, 0.7711, 0.3363], ["H", "2a", 0.3241, 1.0073, 0.1942], ["H", "2a", 0.3149, 0.9682, 0.9379], ["H", "2a", 0.4424, 0.7576, 0.1434], ["H", "2a", 0.4392, 0.8718, 0.6072], ["H", "2a", 0.4469, 0.7268, 0.7739], ["H", "2a", 0.5052, 0.9047, 0.365]], "relaxed_in": "r²SCAN", "starting_structure": "a measured one from the Crystallography Open Database"}, "ground_state": {"method": "r²SCAN", "program": "dft", "energy_above_hull_meV_per_atom": 94, "magnetic_order": "none"}, "notes_on_the_results": {"notes": ["The remaining notes are on the crystal's structure and ground state.", "Its volume ends 6% smaller than in the measured structure from which it began, which is beyond the usual error."]}, "run_times": {"this_property": ["r²SCAN single point with band energies, 5 runs (48 atoms, 24 k-points): from 12 s (bands at 46 k-points) to 37 s (bands at 320 k-points) on 16 vCPUs (AMD EPYC), summing to 2.3 min.", "BoltzTraP2, band interpolation and Boltzmann transport (48 atoms, 4 bands, 377 irreducible k-points): 4 s on 4 vCPUs (AMD EPYC).", "Together these used 37 vCPU-minutes."]}}